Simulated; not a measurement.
{"formula": "Na3Sr2NbSe6", "space_group": "C2/m", "property": "refractive index and optical absorption", "method": {"name": "r²SCAN+rVV10 by independent particles, moved to HSE06's gap, without excitons, local fields, phonons or spin–orbit coupling", "program": "dft", "known_error": "In our tests on 54 crystals with direct gaps over 1.2 eV, it missed the refractive index measured below the gap by 3% on average, while Abbe numbers were about a quarter too high, and absorption near the edge was often only half the measured."}, "notes": ["The onsets share the error of HSE06's gap. In our tests on 150 semiconductors to which it gave 1 to 4 eV, HSE06 missed the measured gap by 0.3 eV on average, and was up to about 1 eV too narrow in ionic ones."], "caution": "Some of these results are doubtful; see the notes after them.", "structure": {"cell": {"a": 7.306, "b": 12.657, "c": 7.174, "beta": 110.29}, "sites": [["Na", "2a", 0, 0, 0], ["Na", "4g", 0, 0.3294, 0], ["Sr", "4h", 0, 0.1667, 0.5], ["Nb", "2d", 0, 0.5, 0.5], ["Se", "4i", 0.2889, 0, 0.7281], ["Se", "8j", 0.2247, 0.3536, 0.7348]], "relaxed_in": "r²SCAN+rVV10", "starting_structure": "a calculated one from the Alexandria database"}, "values": {"refractive_index_at_long_wavelengths": 2.74, "electronic_permittivity": 7.51, "refractive_index_at_589_nm": 3.21, "refractive_index_at_589_nm_by_polarisation": {"at 12° from c": 2.91, "along b": 3.35, "at 33° from a": 3.4}, "birefringence_at_long_wavelengths": 0.103, "birefringence_at_589_nm": 0.489, "abbe_number": null, "onset_of_direct_absorption_at_1_per_μm_eV": 1.6, "onset_above_band_gap_eV": 0.17, "onset_of_direct_absorption_at_10_per_μm_eV": 1.79, "direct_absorption_at_589_nm_per_μm": 35, "efficiency_of_an_ideal_solar_cell_0.5_μm_thick_by_direct_absorption_percent": 26.2}, "ground_state": {"method": "r²SCAN+rVV10", "program": "dft", "energy_above_hull_meV_per_atom": 56, "magnetic_order": "none"}, "notes_on_the_results": {"notes": ["Every transition is moved up by 0.47 eV, which makes the least direct gap 1.60 eV, as in HSE06. The band gap in HSE06 is 1.42 eV, and without phonons nothing is absorbed between the two.", "The transition across r²SCAN+rVV10's least direct gap, at Γ, is weak: its Kane energy 2|p|²/m is 0.71 eV, as a mean over polarisations. That is summed over the 2 transitions within about 0.03 eV of the lowest. The first transition at that point whose mean Kane energy is 1 eV or more lies 2.29 eV higher.", "The polarisations' onsets lie close together: their spread, from where one reaches 1 per μm to where all do, is 0.07 eV.", "Up to 9 eV, the mean ε₂, smoothed by 0.1 eV, has peaks of 10 at 2.1 eV, 6.1 at 4.5 eV, 6.0 at 6.2 eV and 5.7 at 7.3 eV.", "Light of 589 nm lies above the direct gap, so the index there is the real part of a complex one, which we haven't tested and which can change fast with the wavelength. The mean index doesn't rise from 656 nm to 486, where it is 3.93 and 2.21, so it has no Abbe number.", "Sunlight (AM1.5G) offers 31.9 mA/cm² above the band gap of 1.42 eV, of which a film 500 nm thick on a mirror, with no reflection at its front, absorbs 25.4 by direct transitions. With only the radiative loss of a perfect absorber with that gap, a film's efficiency would be 26.2%.", "Spin–orbit coupling, which is left out, narrows the least direct gap by 0.16 eV, and may move the onsets by as much.", "The remaining notes are on the crystal's structure and ground state.", "At its size, the gap in r²SCAN+rVV10 is typically 20 to 40% too narrow, by our tests, and can be under half the real one."]}, "run_times": {"this_property": ["HSE06 single point with band energies (12 atoms, 60 k-points, bands at 6 k-points): 61 s on 16 vCPUs (Intel Xeon).", "r²SCAN+rVV10 single point with independent-particle optics (12 atoms, 4×4×4 k-mesh, 150 bands, k·p interpolation between the k-points): 2.4 min on 4 vCPUs (Intel Xeon).", "r²SCAN+rVV10 single point with independent-particle optics (12 atoms, 4×4×4 k-mesh, 1 k-point for the optics, 34 empty bands): 50 s on 4 vCPUs (Intel Xeon).", "Together these used 29 vCPU-minutes."]}}